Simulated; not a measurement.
{"formula": "Cs3Ta2S11", "space_group": "P2_1/c", "property": "electric field gradients and quadrupole couplings", "method": {"name": "r²SCAN+rVV10", "program": "dft", "known_error": "In our tests on 74 crystals, 83 quadrupole couplings of various elements lay typically 10% from the measured ones, and within 25% four times in five, though small ones can be far off."}, "notes": ["The gradients are for atoms at rest. Vzz is the tensor's principal value of largest size. A coupling is the size of eQVzz/h, for the isotope's tabulated quadrupole moment Q (Stone, IAEA, INDC(NDS)-0833, 2021). A site's number counts its element's sites in the structure's order.", "Spin–orbit coupling is left out, which can move the gradients at and beside Ta. In our tests it moved some heavy elements' by next to nothing, and Bi's in Bi₂Se₃ by over half.", "The remaining notes are on the crystal's structure and ground state.", "The gap in r²SCAN+rVV10 is typically 20 to 30% too narrow, by our tests."], "caution": "Some of these results are doubtful; see the notes after them.", "structure": {"cell": {"a": 12.031, "b": 8.124, "c": 19.533, "beta": 103.65}, "sites": [["Cs", "4e", 0.0075, 0.1788, 0.3374], ["Cs", "4e", 0.229, 0.1846, 0.1212], ["Cs", "4e", 0.4598, 0.1505, 0.3562], ["Ta", "4e", 0.1952, 0.7264, 0.9953], ["Ta", "4e", 0.2892, 0.6369, 0.3437], ["S", "4e", 0.0019, 0.124, 0.5138], ["S", "4e", 0.0816, 0.5203, 0.4566], ["S", "4e", 0.1077, 0.7279, 0.8446], ["S", "4e", 0.2069, 0.613, 0.784], ["S", "4e", 0.2288, 0.0734, 0.7714], ["S", "4e", 0.2532, 0.0518, 0.4712], ["S", "4e", 0.2532, 0.7452, 0.6114], ["S", "4e", 0.2537, 0.5023, 0.4543], ["S", "4e", 0.3686, 0.6351, 0.9619], ["S", "4e", 0.4734, 0.7077, 0.3191], ["S", "4e", 0.4834, 0.5658, 0.4094]], "relaxed_in": "r²SCAN+rVV10", "starting_structure": "a measured one from the Crystallography Open Database"}, "values": {"sites": {"Cs1": {"Vzz_1e21_V_per_m2": 3.85, "asymmetry": 0.99, "isotope": "133Cs", "quadrupole_coupling_size_MHz": 0.32, "highest_NQR_line_MHz": 0.061}, "Cs2": {"Vzz_1e21_V_per_m2": 4.16, "asymmetry": 0.7, "isotope": "133Cs", "quadrupole_coupling_size_MHz": 0.345, "highest_NQR_line_MHz": 0.07}, "Cs3": {"Vzz_1e21_V_per_m2": 4.25, "asymmetry": 0.97, "isotope": "133Cs", "quadrupole_coupling_size_MHz": 0.352, "highest_NQR_line_MHz": 0.068}, "Ta1": {"Vzz_1e21_V_per_m2": 11.4, "asymmetry": 0.48, "isotope": "181Ta", "quadrupole_coupling_size_MHz": 876, "highest_NQR_line_MHz": 183}, "Ta2": {"Vzz_1e21_V_per_m2": 16.4, "asymmetry": 0.46, "isotope": "181Ta", "quadrupole_coupling_size_MHz": 1255, "highest_NQR_line_MHz": 263}, "S1": {"Vzz_1e21_V_per_m2": 23.8, "asymmetry": 0.41, "Vzz_axis": "towards a neighbouring S", "isotope": "33S", "quadrupole_coupling_size_MHz": 39.9, "highest_NQR_line_MHz": 20.5}, "S2": {"Vzz_1e21_V_per_m2": 24.2, "asymmetry": 0.47, "Vzz_axis": "towards a neighbouring S", "isotope": "33S", "quadrupole_coupling_size_MHz": 40.6, "highest_NQR_line_MHz": 21.1}, "S3": {"Vzz_1e21_V_per_m2": 23.5, "asymmetry": 0.39, "Vzz_axis": "towards a neighbouring S", "isotope": "33S", "quadrupole_coupling_size_MHz": 39.4, "highest_NQR_line_MHz": 20.2}, "S4": {"Vzz_1e21_V_per_m2": 23.3, "asymmetry": 0.59, "Vzz_axis": "towards a neighbouring S", "isotope": "33S", "quadrupole_coupling_size_MHz": 39.1, "highest_NQR_line_MHz": 20.7}, "S5": {"Vzz_1e21_V_per_m2": -2.82, "asymmetry": 0.39, "Vzz_axis": "towards a neighbouring Ta", "isotope": "33S", "quadrupole_coupling_size_MHz": 4.74, "highest_NQR_line_MHz": 2.43}, "S6": {"Vzz_1e21_V_per_m2": 22.9, "asymmetry": 0.57, "Vzz_axis": "towards a neighbouring S", "isotope": "33S", "quadrupole_coupling_size_MHz": 38.4, "highest_NQR_line_MHz": 20.2}, "S7": {"Vzz_1e21_V_per_m2": -3.38, "asymmetry": 0.53, "Vzz_axis": "towards a neighbouring Ta", "isotope": "33S", "quadrupole_coupling_size_MHz": 5.67, "highest_NQR_line_MHz": 2.96}, "S8": {"Vzz_1e21_V_per_m2": 19.2, "asymmetry": 0.2, "Vzz_axis": "along a (towards a neighbouring S)", "isotope": "33S", "quadrupole_coupling_size_MHz": 32.2, "highest_NQR_line_MHz": 16.2}, "S9": {"Vzz_1e21_V_per_m2": 22.3, "asymmetry": 0.39, "Vzz_axis": "towards a neighbouring S", "isotope": "33S", "quadrupole_coupling_size_MHz": 37.4, "highest_NQR_line_MHz": 19.2}, "S10": {"Vzz_1e21_V_per_m2": 24.7, "asymmetry": 0.63, "Vzz_axis": "towards a neighbouring S", "isotope": "33S", "quadrupole_coupling_size_MHz": 41.4, "highest_NQR_line_MHz": 22.0}, "S11": {"Vzz_1e21_V_per_m2": 23.9, "asymmetry": 0.6, "Vzz_axis": "towards a neighbouring S", "isotope": "33S", "quadrupole_coupling_size_MHz": 40.1, "highest_NQR_line_MHz": 21.2}}}, "ground_state": {"method": "r²SCAN+rVV10", "program": "dft", "energy_above_hull_meV_per_atom": 0, "magnetic_order": "none"}, "notes_on_the_results": {"notes": ["By Löwdin's projections, S10's p orbital along the axis of Vzz holds 1.04 electrons, and the two across it 1.66 each on average; S11's p orbital along the axis of Vzz holds 1.05 electrons, and the two across it 1.64 each on average; S2's p orbital along the axis of Vzz holds 1.04 electrons, and the two across it 1.64 each on average. These counts move charge from anions to cations, so they compare only between sites with like neighbours, and to about 0.03 electron. In our tests such counts followed large changes of a gradient, but not always those of about 10%.", "Where the asymmetry is near 1, Vzz's sign and axis say little."]}, "run_times": {"this_property": ["r²SCAN+rVV10 single point with electric field gradients (64 atoms, 24 k-points): 80 s on 16 vCPUs (Intel Xeon).", "r²SCAN+rVV10 single point (64 atoms, 24 k-points): 2.8 min on 16 vCPUs (Intel Xeon).", "Together these used 67 vCPU-minutes."]}}